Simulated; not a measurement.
{"formula": "TiCr2", "space_group": "Fd-3m", "property": "Bader charges", "method": {"name": "r²SCAN, with Bader's analysis of the density", "program": "our DFT code", "known_error": "In our tests on over 100 crystals, our DFT code's and VASP's mean charges of an element differed by 0.01 e in the median, and by about 0.3 e at most, in perchlorates, where our DFT code's match a calculation with all the electrons."}, "notes": ["A Bader charge is not an oxidation state: in a salt it's usually smaller, and in an alloy it also counts how the atoms share the space.", "Our own script averages the atoms' charges, and gives any maximum of the density on a bond between two like atoms of a non-metal or metalloid to those atoms.", "Electrons between the atoms, as in an electride, count as an atom's unless the density has a maximum there.", "The remaining notes are on the crystal's structure and ground state.", "r²SCAN puts the magnetic metals Cr, Fe and Co too low in energy beside many of their compounds, so one that has been made can seem unstable, most of all where that element is among its competing phases."], "structure": {"origin_choice": 2, "cell": {"a": 6.823}, "sites": [["Ti", "8a", 0.125, 0.125, 0.125], ["Cr", "16d", 0.5, 0.5, 0.5]], "relaxed_in": "r²SCAN", "starting_structure": "a calculated one from the Materials Project"}, "values": {"mean_charges_e": {"Ti": 1.28, "Cr": -0.64}, "mean_basin_volumes_Å3": {"Ti": 10.4, "Cr": 14.7}}, "ground_state": {"method": "r²SCAN", "program": "our DFT code", "energy_above_hull_meV_per_atom": 82, "magnetic_order": "none"}, "run_times": {"this_property": ["Our DFT code, r²SCAN single point with Bader charges (6 atoms, 10×10×10 k-mesh): 11 s on 4 vCPUs (Intel Xeon)."]}}